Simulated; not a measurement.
{"formula": "Sr2YPaN4", "space_group": "P2/m", "property": "refractive index and optical absorption", "method": {"name": "r²SCAN by independent particles, moved to HSE06's gap, without excitons, local fields, phonons or spin–orbit coupling", "program": "dft", "known_error": "In our tests on 54 crystals with direct gaps over 1.2 eV, it missed the refractive index measured below the gap by 3% on average, while Abbe numbers were about a quarter too high, and absorption near the edge was often only half the measured."}, "notes": ["If p, d or f levels of Pa form a band edge, spin–orbit coupling mixes them, which can brighten a weak or forbidden transition, though not one that parity forbids, and can shrink the spread between polarisations. r²SCAN misplaces the f levels of Pa, so the transitions from or to them are unreliable.", "The onsets share the error of HSE06's gap. In our three tests on gaps that end in an empty f level, HSE06 without spin–orbit coupling lay 0 to 1.1 eV above the measured optical gap.", "Coordinates of k are in the reciprocal axes of the conventional cell.", "The remaining notes are on the crystal's structure and ground state.", "Few compounds of Pa have been made, so a missing competing phase is likelier than usual.", "The gap in r²SCAN is typically 20 to 30% too narrow, by our tests.", "With spin–orbit coupling a gap in r²SCAN is usually too narrow, so it needn't be nearer the real one than the gap without."], "caution": "Some of these results are doubtful; see the notes after them.", "structure": {"cell": {"a": 6.136, "b": 3.611, "c": 6.331, "beta": 108.61}, "sites": [["Sr", "1a", 0, 0, 0], ["Sr", "1e", 0.5, 0.5, 0], ["Y", "1f", 0, 0.5, 0.5], ["Pa", "1g", 0.5, 0, 0.5], ["N", "2m", 0.2549, 0, 0.7048], ["N", "2n", 0.2746, 0.5, 0.2945]], "relaxed_in": "r²SCAN", "starting_structure": "a calculated one from the Alexandria database"}, "values": {"refractive_index_at_long_wavelengths": 2.53, "electronic_permittivity": 6.4, "refractive_index_at_589_nm": 2.86, "refractive_index_at_589_nm_by_polarisation": {"at 7° from c": 2.73, "nearly perpendicular to the bc plane": 2.89, "along b": 2.96}, "birefringence_at_long_wavelengths": 0.126, "birefringence_at_589_nm": 0.232, "abbe_number": null, "onset_of_direct_absorption_at_1_per_μm_eV": 2.07, "onset_above_band_gap_eV": 0.29, "onset_of_direct_absorption_at_10_per_μm_eV": 2.88, "direct_absorption_at_589_nm_per_μm": 1.6, "efficiency_of_an_ideal_solar_cell_0.5_μm_thick_by_direct_absorption_percent": 18.7}, "ground_state": {"method": "r²SCAN", "program": "dft", "energy_above_hull_meV_per_atom": 16, "magnetic_order": "none"}, "notes_on_the_results": {"notes": ["Every transition is moved up by 0.66 eV, which makes the least direct gap 1.91 eV, as in HSE06. The band gap in HSE06 is 1.78 eV, and without phonons nothing is absorbed between the two.", "The transition across r²SCAN's least direct gap, at the zone-boundary point k = (0.5, 0.5, −0.5), is weak: its Kane energy 2|p|²/m is 0.22 eV, as a mean over polarisations. No transition at that point up to 3.0 eV higher has a mean Kane energy of 1 eV.", "Some polarisation reaches 1 per μm at 1.99 eV, and at 2.33 eV all of them do, a spread of 0.34 eV. The first polarisation lies along b and the last at 24° from c, 90° apart.", "Up to 9 eV, the mean ε₂, smoothed by 0.1 eV, has peaks of 5.2 at 4.1 eV and 6.1 at 6.0 eV.", "Light of 589 nm lies above the direct gap, so the index there is the real part of a complex one, which we haven't tested and which can change fast with the wavelength. The mean index rises by 0.1360 from 656 to 486 nm, for an Abbe number of 13.7, which doesn't count, since the crystal absorbs at or near those wavelengths.", "Sunlight (AM1.5G) offers 20.2 mA/cm² above the band gap of 1.78 eV, of which a film 500 nm thick on a mirror, with no reflection at its front, absorbs 13.8 by direct transitions. With only the radiative loss of a perfect absorber with that gap, a film's efficiency would be 18.7%.", "Spin–orbit coupling, which is left out, narrows the least direct gap by 0.17 eV, and may move the onsets by as much. The absorption at 589 nm could then be much stronger."]}, "run_times": {"this_property": ["HSE06 single point with band energies (8 atoms, 120 k-points, bands at 3 k-points): 53 s on 16 vCPUs (Intel Xeon).", "r²SCAN single point with independent-particle optics (8 atoms, 120 k-points, 60-point k-mesh for the optics, 87 bands, k·p interpolation between the k-points): 29 s on 4 vCPUs (AMD EPYC).", "r²SCAN single point with independent-particle optics (8 atoms, 120 k-points, 1 k-point for the optics, 39 empty bands): 19 s on 4 vCPUs (Intel Xeon).", "Together these used 17 vCPU-minutes."]}}